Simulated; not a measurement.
{"formula": "Y5Sn4", "space_group": "Pnma", "property": "relaxed structure and formation energy", "method": {"name": "r²SCAN", "program": "dft", "known_error": "On alloys and other crystals with few anions or none in our tests, it missed measured formation enthalpies by 0.05 eV per atom and volumes by 1.5% on average. Its competing phases and elements may have used one too. Put on one zero, their energies agreed within 0.13 meV per atom in nine of ten, but about one magnetic run in fifty ended in another state."}, "notes": ["A learned potential took the relaxation's first steps, and DFT finished it. No distortion of lower symmetry was looked for, except any that an order of spins or orbitals brings, so the crystal may be unstable against one.", "The values with spin–orbit coupling rest on a further run, with no atom moved. All the others leave it out.", "The hull is built from a list of measured and predicted phases of these elements, in the same method. Most of those were relaxed by a learned potential and then loosely by DFT, which in a few left the potential's cell as it was.", "In our tests the cohesive energies of 22 transition metals missed by 0.4 eV per atom on average, and a compound carries its elements' errors in proportion.", "The states at the Fermi level are averaged over about 0.1 eV.", "A label such as Y1 counts that element's sites, in the structure's order.", "r²SCAN puts grey tin, the reference for Sn, about 0.1 eV per atom too far below white tin, the metal (against the real difference in Mehl et al., arXiv:2010.07168). So a metal's formation energy can be about 0.1 eV too high for each Sn atom, as our fit to measured intermetallics also finds, with a wide scatter. That changes its energy above the hull only where elemental Sn is a competing phase."], "values": {"formation_energy_eV_per_atom": -0.891, "energy_above_hull_meV_per_atom": 0, "cohesive_energy_eV_per_atom": 4.63, "band_gap_eV": 0.0, "states_at_fermi_level_per_eV_per_atom": 0.47, "unenhanced_sommerfeld_coefficient_mJ_per_K2_per_mol_of_atoms": 1.11, "density_g_per_cm3": 5.97, "volume_Å3_per_atom": 28.42, "magnetic_order": "none", "formation_energy_with_spin_orbit_eV_per_atom": -0.893, "band_gap_with_spin_orbit_eV": 0.0, "states_at_fermi_level_with_spin_orbit_per_eV_per_atom": 0.47, "dimensions_of_bonding": 3, "is_polar": false, "nearest_neighbours_Å": {"Sn–Sn": 3.04, "Y–Sn": 3.07}, "neighbours": {"Y1": "6 Sn at 3.11 to 3.25 Å and 8 Y at 3.60 to 3.81 Å", "Y2": "7 Sn (6 at 3.15 to 3.41 and 1 at 3.89 Å) and 4 Y at 3.73 to 3.92 Å", "Y3": "6 Sn at 3.07 to 3.22 Å and 3 Y (1 at 3.60, 1 at 3.67 and 1 at 3.73 Å)", "Sn1": "1 Sn at 3.04 Å and 8 Y at 3.12 to 3.37 Å", "Sn2": "1 Sn at 3.04 Å and 8 Y at 3.11 to 3.41 Å", "Sn3": "8 Y (7 at 3.07 to 3.37 and 1 at 3.89 Å) and 1 Sn at 3.86 Å"}, "lowest_mixture_of_other_formulas": [{"formula": "Y4Sn3", "space_group": "I-43d", "share_of_atoms": 0.778, "formation_energy_eV_per_atom": -0.887, "structure_is_by_analogy": true}, {"formula": "YSn", "space_group": "Cmcm", "share_of_atoms": 0.222, "formation_energy_eV_per_atom": -0.853, "structure_is_by_analogy": true}], "energy_above_that_mixture_meV_per_atom": -11}, "structure": {"cell": {"a": 8.094, "b": 15.51, "c": 8.15}, "sites": [["Y", "4c", 0.2141, 0.25, 0.0032], ["Y", "8d", 0.0371, 0.1011, 0.6761], ["Y", "8d", 0.1185, 0.6194, 0.84], ["Sn", "4c", 0.0802, 0.25, 0.3788], ["Sn", "4c", 0.3447, 0.25, 0.6444], ["Sn", "8d", 0.2212, 0.0435, 0.0304]], "relaxed_in": "r²SCAN", "before_relaxation": {"source": "a calculated one from the Materials Project", "space_group": "Pnma", "cell": {"a": 8.043, "b": 15.581, "c": 8.169}, "sites": [["Y", "4c", 0.1979, 0.25, 0.0027], ["Y", "8d", 0.0231, 0.0981, 0.6798], ["Y", "8d", 0.1331, 0.6217, 0.8359], ["Sn", "4c", 0.0648, 0.25, 0.3797], ["Sn", "4c", 0.3301, 0.25, 0.6471], ["Sn", "8d", 0.2082, 0.0415, 0.0334]]}}, "notes_on_the_results": {"notes": ["The formation energy is relative to hcp Y (ferromagnetic in r²SCAN, unlike the real metal; the moments lower it by about 40 meV per atom) and grey Sn.", "No other structure of this formula was found to lie lower.", "The relaxed crystal is itself among the listed phases, one from the Materials Project, and the Materials Project or the COD lists a sample in its space group.", "No lower state came from starting with parallel or opposed spins."]}, "run_times": {"relaxation_and_ground_state": ["The learned potential PET-MAD, first guess at the structure, which DFT may not use (36 atoms): 23 s on 4 vCPUs (AMD EPYC).", "r²SCAN single point (36 atoms, 8 k-points, spin-polarised): 92 s on 4 vCPUs (AMD EPYC).", "r²SCAN single point, 11 runs: from 17 s (36 atoms, 36 k-points, light settings) to 2.2 min (72 atoms, 24 k-points, spin-polarised, light settings) on 16 vCPUs (AMD EPYC), summing to 11 min.", "r²SCAN relaxation (36 atoms, 48 k-points, 7 steps): 83 s on 16 vCPUs (AMD EPYC).", "r²SCAN single point with band energies (36 atoms, 48 k-points, bands at 70 k-points): 72 s on 16 vCPUs (AMD EPYC).", "r²SCAN single point with density of states (36 atoms, 18 k-points, 144-point k-mesh for the density of states): 23 s on 16 vCPUs (AMD EPYC).", "r²SCAN+SOC single point with density of states (36 atoms, 18 k-points, 144-point k-mesh for the density of states): 2.5 min on 16 vCPUs (AMD EPYC).", "Together these used 4.4 vCPU-hours."]}}